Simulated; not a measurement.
{"formula": "C14H14S2", "space_group": "P2_1", "property": "Bader charges", "method": {"name": "r²SCAN+rVV10, with Bader's analysis of the density", "program": "our DFT code", "known_error": "In our tests on over 100 crystals, our DFT code's and VASP's mean charges of an element differed by 0.01 e in the median, and by about 0.3 e at most, in perchlorates, where our DFT code's match a calculation with all the electrons."}, "notes": ["Sites are numbered by element in the order of the structure's list, and are given only where an element's atoms differ by 0.05 e or more.", "A Bader charge is not an oxidation state: in a salt it's usually smaller, and in an alloy it also counts how the atoms share the space.", "Our own script averages the atoms' charges, and gives any maximum of the density on a bond between two like atoms of a non-metal or metalloid to those atoms.", "The remaining notes are on the crystal's structure and ground state.", "In a crystal of molecules, the gap in r²SCAN+rVV10 was typically 35 to 45% narrower than by G₀W₀ in our tests."], "structure": {"cell": {"a": 7.353, "b": 5.654, "c": 14.558, "beta": 93.32}, "sites": [["C", "2a", 0.0186, 0, 0.4156], ["C", "2a", 0.0316, 0.0735, 0.6768], ["C", "2a", 0.1368, 0.6299, 0.3662], ["C", "2a", 0.1504, 0.4461, 0.6263], ["C", "2a", 0.1359, 0.0808, 0.1777], ["C", "2a", 0.1652, 0.844, 0.4123], ["C", "2a", 0.1753, 0.2322, 0.6734], ["C", "2a", 0.167, 0.1988, 0.0132], ["C", "2a", 0.1976, 0.0324, 0.0833], ["C", "2a", 0.2205, 0.1574, 0.9248], ["C", "2a", 0.2842, 0.8214, 0.0621], ["C", "2a", 0.3095, 0.9474, 0.9056], ["C", "2a", 0.3465, 0.9104, 0.4571], ["C", "2a", 0.341, 0.778, 0.9743], ["H", "2a", 0.037, 0.1667, 0.4518], ["H", "2a", -0.0077, 0.1325, 0.1747], ["H", "2a", 0.0511, 0.907, 0.7127], ["H", "2a", 0.0978, 0.3629, 0.0278], ["H", "2a", 0.1528, 0.9265, 0.2222], ["H", "2a", 0.1953, 0.2891, 0.8714], ["H", "2a", 0.2134, 0.2269, 0.21], ["H", "2a", 0.2485, 0.5049, 0.3632], ["H", "2a", 0.262, 0.5711, 0.6234], ["H", "2a", 0.3087, 0.688, 0.1151], ["H", "2a", 0.3336, 0.9631, 0.5288], ["H", "2a", 0.4038, 0.062, 0.4219], ["H", "2a", 0.4114, 0.6147, 0.9598], ["H", "2a", 0.4438, 0.7658, 0.455], ["S", "2a", 0.3876, 0.8745, 0.7955], ["S", "2a", 0.3971, 0.1839, 0.7262]], "relaxed_in": "r²SCAN+rVV10", "starting_structure": "a measured one from the Crystallography Open Database"}, "values": {"mean_charges_e": {"C": -0.05, "H": 0.04, "S": 0.04}, "charges_of_unlike_sites_e": {"C1": -0.04, "C2": -0.02, "C3": -0.04, "C4": -0.03, "C5": -0.02, "C6": 0.0, "C7": -0.2, "C8": -0.04, "C9": 0.0, "C10": -0.02, "C11": -0.04, "C12": -0.2, "C13": -0.02, "C14": -0.03, "H1": 0.07, "H2": 0.02, "H3": 0.08, "H4": 0.07, "H5": 0.03, "H6": 0.06, "H7": 0.02, "H8": 0.04, "H9": 0.05, "H10": 0.05, "H11": 0.02, "H12": 0.01, "H13": 0.08, "H14": 0.03}, "mean_basin_volumes_Å3": {"C": 10.8, "H": 6.7, "S": 26.5}}, "ground_state": {"method": "r²SCAN+rVV10", "program": "our DFT code", "energy_above_hull_meV_per_atom": 123, "magnetic_order": "none"}, "notes_on_the_results": {"notes": ["The remaining notes are on the crystal's structure and ground state.", "Its volume ends 6% smaller than in the measured structure from which it began. The calculation leaves out thermal and zero-point expansion."]}, "run_times": {"this_property": ["Our DFT code, r²SCAN+rVV10 single point with Bader charges (60 atoms, 64 k-points): 24 s on 16 vCPUs (AMD EPYC)."]}}